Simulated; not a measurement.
{"formula": "Mn3TeS8", "space_group": "R-3m", "property": "magnetic ground state among collinear orders", "method": {"name": "r²SCAN+rVV10", "program": "dft", "known_error": "On metals of V to Ni other than oxides and halides in our tests, it told rightly whether a magnet has a net moment or is an antiferromagnet in 82 of 96, made strong magnets' net moments 14% too large on average, and gave moments to 13 of 22 that have no magnetic order. Its competing phases and elements may have used any of our builds. Put on one zero, their energies agreed within 0.13 meV per atom in nine of ten, but about one magnetic run in fifty ended in another state."}, "notes": ["The moments are spins alone, and a site's is that within a sphere whose radius is about 0.4 of its atom's shortest bond.", "A label such as S1 counts that element's sites, in the structure's order.", "The values with spin–orbit coupling rest on a further run, with no atom moved and the spins started along c. All the others leave it out.", "The polarisation is averaged over about 0.1 eV.", "Without a U, r²SCAN+rVV10 can turn an insulating sulfide or selenide with moments into a metal, as r²SCAN did GaV₄S₈ in our tests, though most such metals had no gap in HSE06 either.", "r²SCAN+rVV10 can give a metal moments that are too large, or that the real one lacks, and can choose the wrong order."], "caution": "Some of these results are doubtful; see the notes after them.", "values": {"magnetic_order": "ferromagnetic", "kind_of_order_is_decided_in_this_method": true, "net_moment_μB_per_formula_unit": 9.0, "magnetisation_T": 0.44, "site_moments_μB": {"Mn": 3.12, "S1": -0.12, "S2": -0.1}, "spin_polarisation_at_fermi_level_percent": 100, "whole_band_gap_of_the_insulating_spin_eV": 0.76, "with_spin_orbit": {"sizes_of_spin_moments_μB": {"Mn": 3.13}, "net_spin_moment_μB_per_formula_unit": 9.0}, "without_it_on_the_same_k_points": {"sizes_of_spin_moments_μB": {"Mn": 3.13}, "net_spin_moment_μB_per_formula_unit": 9.0}, "list_of_orders": [{"order": "parallel spins", "energy_meV_per_magnetic_atom": 0}, {"order": "spins opposed in none of the Mn–Mn pairs at 3.46 Å, half at 6.09 Å and none of the bridged Mn–Mn pairs at 6.93 Å", "energy_meV_per_magnetic_atom": 7.4}, {"order": "spins opposed in none of the Mn–Mn pairs at 3.46 Å, all at 6.09 Å and none of the bridged Mn–Mn pairs at 6.93 Å", "energy_meV_per_magnetic_atom": 14.8}]}, "structure": {"cell": {"a": 6.928, "c": 17.266}, "sites": [["Mn", "9d", 0.5, 0, 0.5], ["Te", "3b", 0, 0, 0.5], ["S", "6c", 0, 0, 0.2423], ["S", "18h", 0.1536, 0.8464, 0.0872]], "relaxed_in": "r²SCAN+rVV10", "starting_structure": "a calculated one from the Alexandria database"}, "ground_state": {"method": "r²SCAN+rVV10", "program": "dft", "energy_above_hull_meV_per_atom": 59}, "notes_on_the_results": {"notes": ["By their coarse meshes of k-points, the list's energies can be several meV off.", "The crystal's relaxation began in space group C2/m with 12 atoms in the primitive cell, and ended within 0.03 Å of the higher symmetry of space group R-3m.", "The pairs that Te bridges at over 140° are Mn–Te–Mn at 6.93 Å (180°).", "This is the lowest state found from 13 collinear starts. The list's distances and energies, per Mn, are from rougher runs with fewer k-points, on the structure relaxed from parallel spins. With the two compared states relaxed and with the full k-points, the best other state of short period (spins opposed in none of the Mn–Mn pairs at 3.46 Å, all at 6.09 Å and none of bridged Mn–Mn at 6.93 Å) lies 13.6 meV per Mn higher. An order that turns over less often, as with two layers up and two down, or unevenly, as with one spin in four, lies closer to parallel spins, at +8.0 meV per Mn with the full k-points, but isn't counted as the best other state. The list leaves out further states, from +35 up.", "It is a half-metal, with its gap in the minority spin."]}}